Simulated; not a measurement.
{"formula": "Y2MgCo2", "space_group": "P4/mbm", "property": "plasma frequency and Fermi velocity", "method": {"name": "r²SCAN", "program": "The DFT code and BoltzTraP2 26.3.1", "known_error": "In our tests on 28 metals, its plasma frequencies missed the measured ones by 13% in the median and were mostly too high, most of all in the magnets Fe and FeSn, at 1.7 and 2.6 times the measured."}, "notes": ["BoltzTraP2 interpolated the bands from 1092 irreducible k-points. The sums over the Fermi surface are at 300 K, without spin–orbit coupling. The plasma frequency is Drude's, unscreened. All electrons are taken to have one mean free path λ, which isn't calculated. Correlations that make electrons heavier are left out.", "These are the figures of the magnetic order that is given, and can change much with that order.", "The remaining notes are on the crystal's structure and ground state.", "r²SCAN puts the magnetic metals Cr, Fe and Co too low in energy beside many of their compounds, so one that has been made can seem unstable, most of all where that element is among its competing phases.", "r²SCAN can give a metal moments that are too large, or that the real one lacks, and can choose the wrong order."], "caution": "The crystal's structure or ground state is in some doubt; see the notes after the results.", "values": {"plasma_frequency_eV": 2.01, "rms_fermi_velocity_1e5_m_per_s": 2.21, "resistivity_times_mean_free_path_1e-16_ohm_m2": 29.1, "lowest_plasma_frequency_eV": 1.88, "highest_plasma_frequency_eV": 2.26, "resistivity_times_mean_free_path_along_best_axis_1e-16_ohm_m2": 23.0, "resistivity_times_mean_free_path_along_worst_axis_1e-16_ohm_m2": 33.6}, "structure": {"cell": {"a": 7.502, "c": 3.725}, "sites": [["Y", "4g", 0.1802, 0.6802, 0], ["Mg", "2b", 0, 0, 0.5], ["Co", "4h", 0.3933, 0.8933, 0.5]], "relaxed_in": "r²SCAN", "starting_structure": "a calculated one from the Alexandria database"}, "ground_state": {"method": "r²SCAN", "program": "dft", "energy_above_hull_meV_per_atom": 75, "magnetic_order": "antiferromagnetic"}, "notes_on_the_results": {"notes": ["The plasma frequency is 1.88 eV in the ab plane and 2.26 along c, with a root mean square of 2.01. On their own k-mesh, these sums have 0.66 states per eV and atom at the Fermi level.", "The resistivity times λ is 33.6 × 10⁻¹⁶ Ω m² in the ab plane and 23.0 along c, with a harmonic mean of 29.1.", "The remaining notes are on the crystal's structure and ground state.", "Another structure of this formula, one built by analogy with a form of Y₂Co₂Cd, in space group Cmmm, lies 70 meV per atom below the crystal."]}, "run_times": {"this_property": ["r²SCAN single point with band energies, 8 runs (10 atoms, 448 k-points, spin-polarised): from 30 s (bands at 176 k-points) to 85 s (bands at 425 k-points) on 16 vCPUs (Intel Xeon), summing to 5.9 min.", "BoltzTraP2, band interpolation and Boltzmann transport, 4 runs (10 atoms, 14 bands): from 3 s (72 irreducible k-points) to 8 s (1,092 irreducible k-points) on 4 vCPUs (AMD EPYC), summing to 18 s.", "Together these used 95 vCPU-minutes."]}}